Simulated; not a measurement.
{"formula": "CsRbMn2Br6", "space_group": "C2/c", "property": "magnetic ground state among collinear orders", "method": {"name": "r²SCAN+U+rVV10 (U = 1.7 eV on Mn)", "program": "dft", "known_error": "On oxides and halides with a U in our tests, it told rightly whether a magnet has a net moment or is an antiferromagnet in 158 of 184, missed measured ordered moments by 0.3 μB on average, and gave an order to 10 of 11 that really have none. Its competing phases and elements may have used any of our builds. Put on one zero, their energies agreed within 0.13 meV per atom in nine of ten, but about one magnetic run in fifty ended in another state."}, "notes": ["The moments are spins alone, and a site's is that within a sphere whose radius is about 0.4 of its atom's shortest bond.", "In our tests on five chlorides and bromides, the gap in r²SCAN with a U was up to 1.5 eV too narrow."], "caution": "Some of these results are doubtful; see the notes after them.", "values": {"magnetic_order": "antiferromagnetic", "kind_of_order_is_decided_in_this_method": true, "net_moment_μB_per_formula_unit": 0.0, "site_moments_μB": {"Mn": [4.4, -4.4]}, "list_of_orders": [{"order": "spins opposed in all of the Mn–Mn pairs at 4.55 Å, all at 5.73 Å and all at 6.70 Å", "energy_meV_per_magnetic_atom": -11.1}, {"order": "the ground state's order (spins opposed in all of the Mn–Mn pairs at 4.55 Å, all at 5.73 Å and none at 6.70 Å)", "energy_meV_per_magnetic_atom": -11.0}, {"order": "spins opposed in all of the Mn–Mn pairs at 4.55 Å, none at 5.73 Å and all at 6.70 Å", "energy_meV_per_magnetic_atom": -11.0}, {"order": "spins opposed in all of the Mn–Mn pairs at 4.55 Å, none at 5.73 Å and none at 6.70 Å", "energy_meV_per_magnetic_atom": -10.9}, {"order": "parallel spins", "energy_meV_per_magnetic_atom": 0}]}, "structure": {"cell": {"a": 15.293, "b": 13.234, "c": 7.779, "beta": 104.75}, "sites": [["Cs", "4e", 0, 0.1802, 0.25], ["Rb", "4e", 0, 0.6127, 0.25], ["Mn", "8f", 0.218, 0.089, 0.746], ["Br", "8f", 0.1156, 0.4123, 0.172], ["Br", "8f", 0.1641, 0.2602, 0.6512], ["Br", "8f", 0.1415, 0.0353, -0.0059]], "relaxed_in": "r²SCAN+U+rVV10 (U = 1.7 eV on Mn)", "starting_structure": "a calculated one from the Alexandria database"}, "ground_state": {"method": "r²SCAN+U+rVV10", "program": "dft", "energy_above_hull_meV_per_atom": 101}, "notes_on_the_results": {"notes": ["By their coarse meshes of k-points, the list's energies can be several meV off.", "The crystal's relaxation moved far from the starting structure.", "Spins are opposed in all of the Mn–Mn pairs at 4.55 Å and in all at 5.72 Å. The spins form alternating (001) layers, 3.8 Å apart.", "This is the lowest state found from 15 collinear starts. The list's distances and energies, per Mn, are from rougher runs with fewer k-points, on the structure relaxed from parallel spins. With the two compared states relaxed and with the full k-points, this state lies 11.3 meV per Mn below parallel spins. The list leaves out further states, from −5.7 up."]}}